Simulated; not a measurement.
{"formula": "InGaAl2O6", "space_group": "C2/c", "property": "effective masses", "method": {"name": "r²SCAN without spin–orbit coupling or phonons, as the bare bands' conductivity masses, averaged over each edge's carriers at 300 K", "program": "The DFT code and BoltzTraP2 26.3.1", "known_error": "In our tests against HSE06 with spin–orbit coupling, r²SCAN's mean masses were 8% off for the electrons of 12 semiconductors and 13% off for the holes of nine, which were mostly too light."}, "notes": ["A carrier's mass is the harmonic mean over directions.", "The distance to the next band is the least at one k-point, among the states within 0.1 eV of the edge.", "The remaining notes are on the crystal's structure and ground state.", "The gap of an oxide of Zn, Cd, In or tetravalent Sn in r²SCAN is often half the real one."], "values": {"electron_mass_mₑ": 0.36, "electron_masses_by_direction_mₑ": {"normal to the ab plane": 0.34, "along b": 0.36, "along a": 0.38}, "electron_density_of_states_mass_mₑ": 0.35, "effective_density_of_conduction_states_at_300_K_per_cm3": 5.3e+18, "conduction_bottom_at": "Γ", "distance_to_the_next_conduction_band_eV": 2.66, "hole_mass_mₑ": 2.3, "hole_masses_by_direction_mₑ": {"at 7° from a": 1.1, "at 7° from the normal to the ab plane": 3.6, "along b": 19}, "hole_density_of_states_mass_mₑ": 3.0, "effective_density_of_valence_states_at_300_K_per_cm3": 1.3e+20, "valence_top_at": "Γ", "distance_to_the_next_valence_band_eV": 0.4}, "structure": {"cell": {"a": 8.796, "b": 10.137, "c": 5.746, "beta": 115.26}, "sites": [["In", "4e", 0, 0.1039, 0.25], ["Ga", "4e", 0, 0.8022, 0.25], ["Al", "8f", 0.1332, 0.4234, 0.1808], ["O", "8f", 0.109, 0.252, 0.0839], ["O", "8f", 0.1161, 0.4431, 0.4733], ["O", "8f", 0.1305, 0.073, 0.6706]], "relaxed_in": "r²SCAN", "starting_structure": "a calculated one from the Alexandria database"}, "ground_state": {"method": "r²SCAN", "program": "dft", "energy_above_hull_meV_per_atom": 104, "magnetic_order": "none"}, "run_times": {"this_property": ["r²SCAN single point with band energies, 5 runs (20 atoms, 36 k-points): from 7 s (bands at 72 k-points) to 15 s (bands at 320 k-points) on 16 vCPUs (AMD EPYC), summing to 52 s.", "r²SCAN single point with band energies (20 atoms, 36 k-points, bands at 26 k-points): 11 s on 4 vCPUs (AMD EPYC).", "BoltzTraP2, band interpolation and Boltzmann transport (20 atoms, 4 bands, 555 irreducible k-points): 22 s on 4 vCPUs (AMD EPYC).", "Together these used 16 vCPU-minutes."]}}